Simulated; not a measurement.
{"formula": "BaCaAl", "space_group": "I4mm", "property": "core-level shift in X-ray photoemission", "of": {"line": "Ca 2p", "reference": "calcium, in space group 225"}, "method": {"name": "r²SCAN without spin–orbit coupling, with a core electron lifted to the Fermi level on one atom in a supercell of 36 atoms, and the valence electrons relaxed (ΔSCF). Our own script subtracts the reference crystal's result", "program": "VASP 6.6.1", "known_error": "Our only tests on magnets were ten lines of Fe, Co, Ni, NiO, Co₃Sn₂S₂, CuBi₂O₄ and VN (to which r²SCAN gives moments), of which divalent Cu's lay 1.5 eV below the measured one, and the others from 0.7 below to 0.4 above, while in ionic oxides without moments most lines were about 1 eV too high."}, "notes": ["A positive shift is a higher binding energy than the reference's. The initial-state part is from the level's depth in the ground state, and the screening part is positive where the hole is screened less well than in the reference. Satellites, vibrations and surfaces are left out.", "The level's depth is from the crystal's own cell, and the screening part from two runs of the supercell with the same settings, with the hole and without. There the hole's atom is a species of its own, and the others may have softer PAW files.", "The reference was calculated at its measured structure."], "caution": "The crystal's structure or ground state is in some doubt; see the notes after the results.", "structure": {"cell": {"a": 3.94, "c": 14.602}, "sites": [["Ba", "2a", 0, 0, 0], ["Ca", "2a", 0, 0, 0.2636], ["Al", "2a", 0, 0, 0.6531]], "relaxed_in": "r²SCAN", "starting_structure": "a calculated one from the Alexandria database"}, "values": {"binding_energy_from_the_fermi_level_eV": 345.85, "binding_energy_shift_eV": -0.35, "initial_state_part_eV": -0.47, "screening_part_eV": 0.12, "counted_from": "the Fermi level", "reference_counted_from": "the Fermi level"}, "ground_state": {"method": "r²SCAN", "program": "our DFT code", "energy_above_hull_meV_per_atom": 75, "magnetic_order": "antiferromagnetic"}, "notes_on_the_results": {"notes": ["The spins were started in the crystal's antiferromagnetic order. The reference, calcium, is calculated with no moments allowed, so any shift includes what the moments themselves do. The hole changes its atom's valence moment from 0.0 to 0.6 μB. A real line then has satellites, and this is the energy of its best screened part.", "The remaining notes are on the crystal's structure and ground state.", "Only some starts reach its moments, and DFT often gives such a metal moments that the real one lacks, so this one's may not be real."]}, "run_times": {"this_property": ["VASP, r²SCAN ground state with its core levels, 2 runs: 11 s (1 atom, 17×17×17 k-mesh) and 4.2 min (6 atoms, 400 k-points, spin-polarised) on 16 vCPUs (Intel Xeon).", "VASP, r²SCAN ΔSCF core-level binding energy from a ground state and a core-hole run, 2 runs (3×3×3 k-mesh): 15 min (27 atoms) and 20 min (36 atoms, spin-polarised) on 16 vCPUs (AMD EPYC).", "Together these used 10 vCPU-hours.", "Its runs, timed or not, include those on its reference."]}}